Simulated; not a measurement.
{"material": "Tl(0001) on Ta-ended TaN(0001) (tungsten carbide structure)", "family": "metal films on conducting carbides and nitrides", "design": {"metal": "Tl(0001)", "substrate": "theta-TaN(0001):Ta"}, "interface": "Tl(0001) on Ta-ended TaN(0001) (tungsten carbide structure)", "metal_structure": "hcp", "model": "A clean film on a clean face, at 0 K. It is strained to a common cell with at least six of its atoms to a layer, and never to a smaller one or a multiple of that, even where the two lattices match, so it usually meets the face at many different sites. The work of adhesion is the work to part them, or twice the metal's surface energy if that is less. The contact angle follows from it by the Young–Dupré equation.", "method": "r²SCAN+rVV10 with PAW at 450 eV, in the DFT code. The learned potential PET-MAD searched for the face's reconstruction and the film's placing, and DFT relaxed the lowest that it found, with the ceramic's lower half held and the film's outer layers rigid. There is no dipole correction. Each material's crystal and surface energy, and an insulator's band edges, were calculated once beforehand, and aren't among this design's timed runs.", "check_against_measurements": {"summary": "The work of adhesion was compared with published wetting, mostly read at second hand (Samsonov 1980, Xiao 1996, Nicholas 1998, Frage 2002, and others). Nearly all is of liquid drops, whose works were divided by 0.78, the median ratio of the liquids' measured tensions to the calculated surface energies. Only six pairs on these crystals were scored, too few for a verdict. Changes between Ag, Cu, Co and Ni on TiN were 0.89 J/m² off, against 1.68 for predicting none. The one change of substrate was 2.7 J/m² off, against a single doubtful angle for Co on ZrN, so the least change is supported only for a change of metal. On TiN and TiC, Ag, Cu, Co and Sn came out 0.5 to 1.2 J/m² too high. Pairs that reacted in the laboratory or were disputed were left out, though some are allowed here, such as Co on TiC. The angle was not scored, and the height is unchecked. Those six are all on the rock salt structure. Two that were found later, Cu on Mo₂C and Ag on Ti₂SnC, were missed by 0.1 and 0.2 J/m². The second was calculated to wet fully, so its value is just twice silver's surface energy. The other structures are unchecked, as are films of Sb, Bi and compounds.", "properties": {"work of adhesion": {"bar": "missed, with an error in a change of 1.30 J/m² where at most 0.45 was allowed, on 4 independent changes where 8 were needed", "least_change_taken_as_resolved": "1.5 J/m²"}}}, "warnings": ["This face's ending names its highest atoms, or an ionic crystal's highest cation, which needn't make up its whole outer plane."], "work_of_adhesion_J_per_m2": 0.94, "work_to_part_J_per_m2": 2.34, "work_to_part_before_sides_relax_J_per_m2": 2.48, "work_to_part_by_PET_MAD_J_per_m2": 2.69, "given_back_as_sides_relax_J_per_m2": {"film": 0.13, "ceramic": 0.01}, "contact_angle_degrees": 0, "metal_surface_energy_J_per_m2": 0.47, "ceramic_surface_energy_mean_of_both_faces_J_per_m2": 4.51, "first_layer_above_highest_ceramic_atom_angstrom": 2.55, "first_layer_to_nearest_ceramic_atom": {"Tl–Ta": {"least_angstrom": 2.83, "mean_angstrom": 2.92, "film_atoms": 9, "film_atoms_near_the_least": 9, "near_means_within_angstrom": 0.35}, "Tl–N": {"least_angstrom": 3.99, "mean_angstrom": 4.13, "film_atoms": 9, "film_atoms_near_the_least": 9, "near_means_within_angstrom": 0.35}}, "in_the_top_angstrom_of_a_cell_of_the_bare_face": "1 Ta", "area_angstrom2": 96.6, "film_principal_strains": [0.0092, 0.0092], "angle_as_laid_between_film_shortest_in_plane_bond_and_face_shortest_repeat_degrees": 13.9, "k_mesh": [3, 3, 1], "crystals": ["TaN is indexed in P-6m2, with a = 2.930 Å, c = 2.880 Å, as DFT relaxed it. It started from the Crystallography Open Database's entry 1538016, which PET-MAD relaxed first."], "structure_relaxed_by_PET_MAD": {"cell_angstrom": [[7.325, 7.612, 0.0], [-10.254, 2.537, 0.0], [0.0, 0.0, 28.856]], "elements": ["Ta", "Ta", "Ta", "Ta", "Ta", "Ta", "Ta", "Ta", "Ta", "Ta", "Ta", "Ta", "Ta", "N", "N", "N", "N", "N", "N", "N", "N", "N", "N", "N", "N", "N", "Ta", "Ta", "Ta", "Ta", "Ta", "Ta", "Ta", "Ta", "Ta", "Ta", "Ta", "Ta", "Ta", "N", "N", "N", "N", "N", "N", "N", "N", "N", "N", "N", "N", "N", "Ta", "Ta", "Ta", "Ta", "Ta", "Ta", "Ta", "Ta", "Ta", "Ta", "Ta", "Ta", "Ta", "N", "N", "N", "N", "N", "N", "N", "N", "N", "N", "N", "N", "N", "Tl", "Tl", "Tl", "Tl", "Tl", "Tl", "Tl", "Tl", "Tl", "Tl", "Tl", "Tl", "Tl", "Tl", "Tl", "Tl", "Tl", "Tl", "Tl", "Tl", "Tl", "Tl", "Tl", "Tl", "Tl", "Tl", "Tl", "Tl", "Tl", "Tl", "Tl", "Tl", "Tl", "Tl", "Tl", "Tl"], "positions_angstrom": [[-4.405, 7.589, 12.383], [-1.496, 7.603, 12.371], [1.454, 7.621, 12.387], [4.395, 7.606, 12.403], [-5.846, 5.057, 12.398], [-2.908, 5.048, 12.367], [0.009, 5.101, 12.37], [2.932, 5.08, 12.38], [-7.338, 2.526, 12.398], [-4.383, 2.524, 12.379], [-1.446, 2.536, 12.38], [1.465, 2.55, 12.402], [-10.266, 2.53, 12.376], [2.935, 3.381, 10.934], [-4.393, 5.904, 10.925], [-1.467, 5.92, 10.913], [1.469, 5.934, 10.92], [-8.792, 3.388, 10.934], [-5.864, 3.377, 10.934], [-2.921, 3.37, 10.918], [0.01, 3.392, 10.925], [-2.946, 8.455, 10.918], [-0.014, 8.462, 10.926], [2.928, 8.457, 10.924], [-1.465, 0.842, 10.922], [4.391, 5.917, 10.923], [-4.397, 7.609, 9.49], [-1.468, 7.614, 9.489], [1.463, 7.616, 9.49], [4.394, 7.612, 9.492], [-5.86, 5.072, 9.495], [-2.929, 5.072, 9.489], [0.003, 5.077, 9.489], [2.93, 5.076, 9.491], [-7.327, 2.539, 9.496], [-4.395, 2.536, 9.491], [-1.461, 2.537, 9.489], [1.467, 2.539, 9.496], [-0.001, 0.001, 9.491], [2.93, 3.383, 8.089], [-4.395, 5.92, 8.089], [-1.465, 5.92, 8.089], [1.465, 5.92, 8.089], [-8.79, 3.383, 8.089], [-5.86, 3.383, 8.089], [-2.93, 3.383, 8.089], [0.0, 3.383, 8.089], [-2.93, 8.458, 8.089], [0.0, 8.458, 8.089], [2.93, 8.458, 8.089], [-1.465, 0.846, 8.089], [4.395, 5.92, 8.089], [-4.395, 7.612, 6.539], [-1.465, 7.612, 6.539], [1.465, 7.612, 6.539], [4.395, 7.612, 6.539], [-5.86, 5.074, 6.539], [-2.93, 5.074, 6.539], [0.0, 5.074, 6.539], [2.93, 5.074, 6.539], [-7.324, 2.537, 6.539], [-4.395, 2.537, 6.539], [-1.465, 2.537, 6.539], [1.465, 2.537, 6.539], [-10.254, 2.537, 6.539], [2.931, 3.384, 5.5], [-4.394, 5.921, 5.5], [-1.464, 5.921, 5.5], [1.466, 5.921, 5.5], [-8.789, 3.384, 5.5], [-5.859, 3.384, 5.5], [-2.929, 3.384, 5.5], [0.001, 3.384, 5.5], [-2.929, 8.458, 5.5], [0.001, 8.458, 5.5], [2.931, 8.458, 5.5], [-1.464, 0.846, 5.5], [4.396, 5.921, 5.5], [-4.216, 9.06, 14.938], [2.642, 6.741, 14.942], [0.334, 13.76, 14.956], [-0.417, 7.739, 15.02], [7.047, 11.604, 15.006], [-1.762, 11.076, 14.942], [3.733, 13.501, 15.024], [4.552, 9.573, 14.931], [1.534, 10.596, 14.959], [-3.779, 11.301, 17.581], [3.046, 9.577, 17.734], [-6.074, 8.682, 17.695], [-0.302, 10.374, 17.714], [0.811, 6.944, 17.792], [-1.342, 13.77, 17.722], [-2.672, 7.888, 17.656], [5.425, 12.162, 17.721], [2.022, 12.956, 17.724], [-4.782, 9.87, 20.598], [2.054, 8.179, 20.598], [0.101, 14.945, 20.598], [-1.364, 9.025, 20.598], [6.938, 13.254, 20.598], [-2.34, 12.408, 20.598], [3.519, 14.099, 20.598], [4.496, 10.716, 20.598], [1.078, 11.562, 20.598], [-4.294, 11.844, 23.356], [2.543, 10.152, 23.356], [-6.735, 9.307, 23.356], [-0.875, 10.998, 23.356], [0.101, 7.615, 23.356], [-1.852, 14.381, 23.356], [-3.317, 8.461, 23.356], [4.984, 12.69, 23.356], [1.566, 13.536, 23.356]]}, "structure_relaxed_by_DFT": {"cell_angstrom": [[7.325, 7.612, 0.0], [-10.254, 2.537, 0.0], [0.0, 0.0, 28.856]], "elements": ["Ta", "Ta", "Ta", "Ta", "Ta", "Ta", "Ta", "Ta", "Ta", "Ta", "Ta", "Ta", "Ta", "N", "N", "N", "N", "N", "N", "N", "N", "N", "N", "N", "N", "N", "Ta", "Ta", "Ta", "Ta", "Ta", "Ta", "Ta", "Ta", "Ta", "Ta", "Ta", "Ta", "Ta", "N", "N", "N", "N", "N", "N", "N", "N", "N", "N", "N", "N", "N", "Ta", "Ta", "Ta", "Ta", "Ta", "Ta", "Ta", "Ta", "Ta", "Ta", "Ta", "Ta", "Ta", "N", "N", "N", "N", "N", "N", "N", "N", "N", "N", "N", "N", "N", "Tl", "Tl", "Tl", "Tl", "Tl", "Tl", "Tl", "Tl", "Tl", "Tl", "Tl", "Tl", "Tl", "Tl", "Tl", "Tl", "Tl", "Tl", "Tl", "Tl", "Tl", "Tl", "Tl", "Tl", "Tl", "Tl", "Tl", "Tl", "Tl", "Tl", "Tl", "Tl", "Tl", "Tl", "Tl", "Tl"], "positions_angstrom": [[-4.394, 7.609, 12.349], [-1.504, 7.613, 12.352], [1.459, 7.62, 12.36], [4.395, 7.616, 12.371], [-5.845, 5.074, 12.383], [-2.911, 5.057, 12.36], [0.005, 5.108, 12.354], [2.921, 5.092, 12.363], [-7.341, 2.531, 12.383], [-4.379, 2.536, 12.365], [-1.468, 2.535, 12.358], [1.454, 2.552, 12.374], [-10.275, 2.522, 12.349], [2.933, 3.384, 10.931], [-4.391, 5.912, 10.921], [-1.467, 5.922, 10.91], [1.467, 5.932, 10.911], [-8.794, 3.387, 10.928], [-5.864, 3.38, 10.932], [-2.926, 3.378, 10.91], [0.002, 3.391, 10.922], [-2.942, 8.456, 10.901], [-0.012, 8.462, 10.922], [2.931, 8.458, 10.919], [-1.471, 0.845, 10.914], [4.395, 5.923, 10.92], [-4.399, 7.61, 9.484], [-1.467, 7.614, 9.484], [1.463, 7.616, 9.488], [4.393, 7.612, 9.489], [-5.862, 5.073, 9.496], [-2.931, 5.073, 9.486], [0.002, 5.076, 9.485], [2.93, 5.075, 9.49], [-7.327, 2.54, 9.496], [-4.397, 2.537, 9.49], [-1.463, 2.537, 9.486], [1.466, 2.539, 9.494], [-0.002, 0.002, 9.485], [2.93, 3.383, 8.089], [-4.395, 5.92, 8.089], [-1.465, 5.92, 8.089], [1.465, 5.92, 8.089], [-8.79, 3.383, 8.089], [-5.86, 3.383, 8.089], [-2.93, 3.383, 8.089], [0.0, 3.383, 8.089], [-2.93, 8.458, 8.089], [0.0, 8.458, 8.089], [2.93, 8.458, 8.089], [-1.465, 0.846, 8.089], [4.395, 5.92, 8.089], [-4.395, 7.612, 6.539], [-1.465, 7.612, 6.539], [1.465, 7.612, 6.539], [4.395, 7.612, 6.539], [-5.86, 5.074, 6.539], [-2.93, 5.074, 6.539], [0.0, 5.074, 6.539], [2.93, 5.074, 6.539], [-7.324, 2.537, 6.539], [-4.395, 2.537, 6.539], [-1.465, 2.537, 6.539], [1.465, 2.537, 6.539], [-10.254, 2.537, 6.539], [2.931, 3.384, 5.5], [-4.394, 5.921, 5.5], [-1.464, 5.921, 5.5], [1.466, 5.921, 5.5], [-8.789, 3.384, 5.5], [-5.859, 3.384, 5.5], [-2.929, 3.384, 5.5], [0.001, 3.384, 5.5], [-2.929, 8.458, 5.5], [0.001, 8.458, 5.5], [2.931, 8.458, 5.5], [-1.464, 0.846, 5.5], [4.396, 5.921, 5.5], [-4.375, 9.139, 14.923], [2.573, 6.78, 14.924], [0.216, 13.782, 14.905], [-0.388, 7.806, 14.948], [6.829, 11.658, 14.941], [-1.809, 11.081, 14.904], [3.754, 13.693, 14.963], [4.488, 9.597, 14.935], [1.535, 10.81, 14.917], [-3.943, 11.558, 17.582], [2.851, 9.807, 17.69], [-6.237, 8.943, 17.664], [-0.443, 10.607, 17.668], [0.635, 7.194, 17.736], [-1.545, 14.083, 17.615], [-2.783, 8.136, 17.553], [5.206, 12.39, 17.642], [1.851, 13.219, 17.67], [-4.583, 9.706, 20.379], [2.253, 8.014, 20.379], [0.3, 14.78, 20.379], [-1.165, 8.86, 20.379], [7.136, 13.089, 20.379], [-2.142, 12.243, 20.379], [3.718, 13.934, 20.379], [4.695, 10.551, 20.379], [1.277, 11.397, 20.379], [-4.095, 11.679, 23.138], [2.742, 9.988, 23.138], [-6.536, 9.142, 23.138], [-0.676, 10.833, 23.138], [0.3, 7.45, 23.138], [-1.653, 14.216, 23.138], [-3.118, 8.296, 23.138], [5.183, 12.525, 23.138], [1.765, 13.371, 23.138]]}, "work_of_adhesion_is_capped": "The calculated work to part is larger than the metal's own work of cohesion, so the work of adhesion is the latter. The work to part is the interface's, and a margin of under about 0.1 J/m² doesn't settle which would break first.", "run_times": ["search of a film's placings with PET-MAD (114 atoms): 70 s on 16 vCPUs (AMD EPYC).", "r²SCAN+rVV10 relaxation of a slab, 5 runs (36 to 114 atoms): 46 to 681 s each on 16 vCPUs (AMD EPYC, Intel Xeon)."]}